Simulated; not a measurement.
{"step": "Ta(CH3)NCl2* → TaNCl2* + CH3*", "face": "ε-TaN(10-11)", "about": "Part of a network of reactions for the thermal atomic layer deposition of TaN on itself. The slab was cut from the crystal at rev-vdW-DF2's lattice (a = 5.210, c = 2.913 Å), and is 9.2 Å thick, with its lowest 58% of atoms held and N outermost. In rev-vdW-DF2 it had the lowest surface energy of 12 endings with the film's own formula, of 4 low-index faces that aren't polar, each in its smallest cell. In rev-vdW-DF2's tests of this slab with Cl, CO and an adatom, a finer k-mesh than the energies' moved an energy of adsorption by up to 0.02 eV (0.7%), a wider cell (where the site was the same) by 0.006 eV (0.3%), and more held layers by 0.03 eV (1.1%), where the percentages are of those energies' mean size. Vibrations are taken on a rigid slab, so by the reduced mass the stretch of a bond to one of its N, other than H's, can be a quarter or more too low. The film is taken to be this form of the crystal, though it may grow in another, or be amorphous.", "method": "Plane-wave PAW DFT in our DFT code. rev-vdW-DF2 made the structures and vibrations, from starts that learned potentials proposed, and r²SCAN+rVV10, optB88-vdW and RPBE are single points on those structures. optB88-vdW is close kin to rev-vdW-DF2, so their agreement shows little, and RPBE has no dispersion, so it binds large fragments too weakly. A star marks what is adsorbed. Each fragment is alone in its cell on a clean face, where a film that grows is crowded and rough. Energies are electronic, with no zero-point energy unless they say so. The slab is Ta48N48, with its lowest 56 atoms held, in a cell of 1.12 nm² by 27.5 Å, with a dipole correction. Its k-mesh is 2×2 shifted for structures and 3×3 shifted for energies, which are extrapolated from a Gaussian smearing of 0.2 eV. Each energy had a search for lower electronic states. rev-vdW-DF2's also tested for a magnet, and the other methods have spin only where it found one. Wavenumbers are with the slab held still, so by the reduced mass the stretch of a bond to one of its atoms is too low, by up to about half where that atom is much the lighter. Reactants and products are each at their lowest found, and apart, from runs that aren't among those timed here. Atoms count as bonded within 1.22 times the sum of their covalent radii plus 0.1 Å, and hollows of different stacking aren't told apart.", "search": "The learned potential PET-MAD began 18 scans and 40 guesses with the bonds half made, and refined the lowest, which it also tried at 24 other places. Another learned potential climbed from 32 copies of the lowest tops. DFT tried 3 of the lowest paths, and a lower one may exist. Moves between sites and conformers are taken to be faster than the step. One calculator jumped between all these structures, which is the likely cause of any warning on its trajectory's energy.", "known_errors": ["Against 15 barriers of small molecules on Ru, Rh, Ir and NiAl, derived from measurements (three are those of functionals that match molecular beams, one of them RPBE), the mean absolute error was 0.41 eV (46% of the mean size) in rev-vdW-DF2, 0.50 (55%) in r²SCAN+rVV10, 0.35 (39%) in optB88-vdW and 0.16 (18%) in RPBE. On average rev-vdW-DF2 put the 7 from the gas 0.56 eV (77%) too low, the 5 splittings on the surface 0.29 eV (31%) too low and the 3 recombinations 0.28 eV (22%) too high. In rev-vdW-DF2, 29 differences between them of over 0.2 eV (0.87 on average) were 58% off, and 86% had the right sign. So rev-vdW-DF2 missed our pass mark (0.2 eV and 25%, with differences under 50% off and 85% right in sign). RPBE met it. Trends between faces are barely tested. No measured case had a halogen, a precursor or a large ligand, or was on Mo or a silicide.", "In all 26 whole reactions that were checked against tabulated enthalpies (of metal halides, carbonyls and RuO₄), all four methods put the way from the gaseous precursor to the film too far uphill, by a mean 1.6 to 1.9 eV a molecule (47% to 57% of the mean size). Their spread doesn't show this error, and how it's shared among the steps is unknown.", "A random 162 steps were searched again on PET-MAD alone, about three times as hard and from another seed. In rev-vdW-DF2 its top was over 0.1 eV lower (about 14% of a typical barrier) in 24, and that much higher in 11. Only 10 of the lower ones were converged saddles that lead to the products, and those were at most 0.5 eV lower.", "As a test of the program alone, VASP made r²SCAN+rVV10 single points on the same structures for 1099 steps of smaller fragments without spin. Its barriers differed from our DFT code's by a mean 0.004 eV (0.6% of their mean size), and by at most 0.03."], "outcome": "The top is a saddle that was converged on DFT's forces, with a negative curvature along its mode. DFT relaxations from its two sides gave the structures before and after it. Those could stop at 0.05 eV/Å, so either may be a shelf and no true minimum.", "top_above_the_reactants_eV": {"rev-vdW-DF2": 0.49, "r²SCAN+rVV10": 0.59, "optB88-vdW": 0.56, "RPBE": 0.69, "range": "0.20 eV, 34% of their mean size (0.10 eV without RPBE)"}, "reaction_energy_eV": {"rev-vdW-DF2": -0.52, "r²SCAN+rVV10": -0.59, "optB88-vdW": -0.55, "RPBE": -0.6, "range": "0.08 eV, 14% of their mean size (0.07 eV without RPBE)", "signs": "agree"}, "rates": {"about": "By transition-state theory, at kT/h over the highest in free energy of the top and the two sides, with no tunnelling, diffusion or count of equivalent paths. Where two fragments meet, a constant is per site, and is to be multiplied by both coverages. The adsorbate's atoms vibrate harmonically on a rigid slab, with imaginary modes and those under 50 cm⁻¹ raised to that, which understates the entropy of what is loosely bound.", "°C": [200, 300, 400], "forward": {"rev-vdW-DF2_zero_point_change_to_the_top_eV": -0.02, "rev-vdW-DF2_prefactor_over_the_top_at_300_°C_per_s": "3.5e+12", "log10_rate_constant_per_s": {"rev-vdW-DF2": [7.5, 8.4, 9.0], "r²SCAN+rVV10": [6.4, 7.5, 8.2], "optB88-vdW": [6.8, 7.8, 8.5], "RPBE": [5.4, 6.7, 7.5], "range": [2.1, 1.7, 1.5], "range_without_RPBE": [1.1, 0.9, 0.8]}}, "backward": {"rev-vdW-DF2_zero_point_change_to_the_top_eV": -0.01, "rev-vdW-DF2_prefactor_over_the_top_at_300_°C_per_s": "4.1e+12", "log10_rate_constant_per_s": {"rev-vdW-DF2": [2.0, 3.8, 5.2], "r²SCAN+rVV10": [0.1, 2.3, 3.9], "optB88-vdW": [0.9, 2.9, 4.4], "RPBE": [-1.0, 1.4, 3.1], "range": [3.0, 2.4, 2.1], "range_without_RPBE": [1.9, 1.5, 1.3]}}}, "in_rev-vdW-DF2": {"apart": {"Ta(CH3)NCl2*": "Ta to 1 N and 2 Ta; Cl to 1 Ta (×2); N to 2 Ta", "TaNCl2*": "Ta to 1 N and 4 Ta; Cl to 1 Ta; N to 2 Ta", "CH3*": "C to 1 Ta"}, "along_the_path": {"before": {"eV_against_the_top_on_the_structures_mesh": -0.14, "parting_Ta1–C2_Å": 2.65, "bonded": "Ta to 2 N and 4 Ta; C to 1 Ta; Cl to 1 Ta; N to 2 Ta"}, "top": {"eV_against_the_top_on_the_structures_mesh": 0.0, "parting_Ta1–C2_Å": 3.19, "bonded": "Ta to 2 N and 4 Ta; C to 1 Ta; Cl to 2 Ta; N to 2 Ta"}, "after": {"eV_against_the_top_on_the_structures_mesh": -0.55, "parting_Ta1–C2_Å": 4.14, "bonded": "Ta to 2 N and 4 Ta; C to 2 Ta; Cl to 1 Ta; N to 2 Ta"}}, "at_the_top": {"bonds_to_the_slab_Å": {"Ta1–N(s)": [2.05, 2.23], "Ta1–Ta(s)": [2.72, 3.34, 3.38, 3.48], "C2–Ta(s)": [2.32], "Cl7–Ta(s)": [2.92, 2.93], "N8–Ta(s)": [2.07, 2.18]}, "own_bonds_Å": {"C2–H3": 1.11, "C2–H4": 1.1, "C2–H5": 1.11, "Ta1–Cl6": 2.34, "Ta1–Cl7": 2.46, "Ta1–N8": 1.89}, "bader_charge_e": -0.97, "bader_charges_e": {"Ta1": 2.2, "C2": -0.55, "H3": -0.03, "H4": -0.0, "H5": 0.03, "Cl6": -0.59, "Cl7": -0.63, "N8": -1.4}, "work_function_eV": {"clean": 4.28, "with_it": 4.69}, "d_band_centre_of_the_bonded_atoms_when_clean_eV": 0.92, "largest_move_of_a_slab_atom_Å": 0.17, "wavenumbers_cm-1": "148i 55 61 70 110 122 140 143 174 194 286 346 351 378 452 470 597 752 1187 1346 1402 2845 2904 2958", "structure_Å": "Ta1 0.00 0.00 1.16; C2 2.82 -1.47 1.40; H3 1.91 -1.60 2.03; H4 3.27 -2.48 1.38; H5 3.49 -0.85 2.03; Cl6 -0.57 -0.73 3.30; Cl7 1.78 1.60 1.73; N8 -1.48 1.04 0.59; Ta(s) -1.18 -0.03 -1.29; Ta(s) 0.82 -2.69 -0.90; Ta(s) 0.84 2.60 -0.84; N(s) 0.87 0.52 -0.83; Ta(s) 2.95 -0.02 -0.41; N(s) -0.63 -1.65 0.11; Ta(s) -2.33 2.59 -0.49"}}, "run_times": ["a search for a fragment's poses with the learned potential PET-MAD (104 atoms): 1,078 s on 16 vCPUs (Intel Xeon).", "a search for a step's saddles with the learned potential PET-MAD (104 atoms): 1,479 s on 16 vCPUs (AMD EPYC).", "rev-vdW-DF2 search for a saddle and its ends in our DFT code, with the learned potential PET-MAD choosing the steps, 5 runs (104 atoms): 384 to 4,783 s each on 16 vCPUs (AMD EPYC, Intel Xeon).", "rev-vdW-DF2 relaxation of a slab in our DFT code (96 atoms): 72 s on 16 vCPUs (AMD EPYC).", "rev-vdW-DF2 single point on a slab in our DFT code, with a search for lower electronic states, 3 runs (96 to 104 atoms): 88 to 846 s each on 16 vCPUs (AMD EPYC, Intel Xeon).", "r²SCAN+rVV10 single point on a slab in our DFT code, with a search for lower electronic states, 2 runs (96 to 104 atoms): 280 to 483 s each on 16 vCPUs (AMD EPYC).", "optB88-vdW single point on a slab in our DFT code, with a search for lower electronic states, 2 runs (96 to 104 atoms): 127 to 194 s each on 16 vCPUs (AMD EPYC, Intel Xeon).", "RPBE single point on a slab in our DFT code, with a search for lower electronic states, 2 runs (96 to 104 atoms): 103 to 131 s each on 16 vCPUs (AMD EPYC, Intel Xeon).", "searches for saddles and their ends with a learned potential, and not DFT (104 atoms): 33 s on one shared H100.", "rev-vdW-DF2 force constants of an adsorbate by finite differences in our DFT code, 2 runs (104 atoms): 618 to 894 s each on 16 vCPUs (AMD EPYC, Intel Xeon)."]}